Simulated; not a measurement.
{"formula": "ZrBr2Cl2", "space_group": "P2/c", "property": "electric field gradients and quadrupole couplings", "method": {"name": "r²SCAN+rVV10", "program": "dft", "known_error": "In our tests on 74 crystals, 83 quadrupole couplings of various elements lay typically 10% from the measured ones, and within 25% four times in five, though small ones can be far off."}, "notes": ["The gradients are for atoms at rest. Vzz is the tensor's principal value of largest size. A coupling is the size of eQVzz/h, for the isotope's tabulated quadrupole moment Q (Stone, IAEA, INDC(NDS)-0833, 2021).", "The remaining notes are on the crystal's structure and ground state.", "The gap of a halide in r²SCAN+rVV10 is typically 25 to 35% too narrow, by our tests."], "values": {"sites": {"Zr": {"Vzz_1e21_V_per_m2": -2.01, "asymmetry": 0.26, "isotope": "91Zr", "quadrupole_coupling_size_MHz": 8.53, "highest_NQR_line_MHz": 2.53}, "Br": {"Vzz_1e21_V_per_m2": 9.06, "asymmetry": 0.59, "isotope": "79Br", "quadrupole_coupling_size_MHz": 67.6, "highest_NQR_line_MHz": 35.7}, "Cl": {"Vzz_1e21_V_per_m2": -6.73, "asymmetry": 0.54, "Vzz_axis": "at 87° to its shortest bond (to Zr)", "isotope": "35Cl", "quadrupole_coupling_size_MHz": 13.3, "highest_NQR_line_MHz": 6.96}}}, "structure": {"cell": {"a": 6.32, "b": 7.918, "c": 6.214, "beta": 104.38}, "sites": [["Zr", "2e", 0, 0.1555, 0.25], ["Br", "4g", 0.2635, 0.3573, 0.4759], ["Cl", "4g", 0.2255, 0.0998, 0.9794]], "relaxed_in": "r²SCAN+rVV10", "starting_structure": "a calculated one, made by putting other elements into a structure from the Materials Project or the Crystallography Open Database and relaxing it with the learned potential PET-OMat"}, "ground_state": {"method": "r²SCAN+rVV10", "program": "dft", "energy_above_hull_meV_per_atom": 0, "magnetic_order": "none"}, "notes_on_the_results": {"notes": ["By Löwdin's projections, Cl's p orbital along the axis of Vzz holds 1.87 electrons, and the two across it 1.76 each on average. These counts move charge from anions to cations, so they compare only between sites with like neighbours, and to about 0.03 electron. In our tests an imbalance of under 0.2 electron followed the gradient poorly."]}, "run_times": {"this_property": ["r²SCAN+rVV10 single point with electric field gradients (10 atoms, 126 k-points): 27 s on 4 vCPUs (Intel Xeon).", "r²SCAN+rVV10 single point (10 atoms, 126 k-points): 28 s on 4 vCPUs (Intel Xeon).", "Together these used 3.7 vCPU-minutes."]}}